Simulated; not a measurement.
{"formula": "Na5Nd4Si4O16F", "space_group": "I-4", "property": "point defect", "of": {"defect": "O vacancy", "site": ["O", "8g", 0.0464, 0.184, 0.2231]}, "method": {"name": "HSE06 supercell at one k-point, with the atoms held where r²SCAN left them after a search in PBEsol, and corrected for its size", "program": "VASP 6.6.1, with our DFT code for the band gap and the permittivities, and pydefect 0.10.1 for the correction", "known_error": "Seven anion vacancies' levels were 0.5 eV from measured ones on average."}, "notes": ["Only the nearest neighbours are listed, so longer bonds may be left out.", "The remaining notes are on the crystal's structure and ground state.", "Nd is calculated as trivalent, with its 4f electrons held in the core, so their moment and levels are left out. Its PAW file is pslibrary's, regenerated with an added f projector that was set by agreement with VASP.", "The gap in r²SCAN is usually too narrow, but the 4f levels that are left out, above all Pr's and Tb's, can really lie inside a wide gap, and make the real one narrower still."], "caution": "Some of these results are doubtful; see the notes after them.", "structure": {"cell": {"a": 11.922, "c": 5.483}, "sites": [["Na", "2a", 0, 0, 0], ["Na", "8g", 0.0887, 0.3944, 0.4849], ["Nd", "8g", 0.1171, 0.8159, 0.4788], ["Si", "8g", 0.1016, 0.2476, 0.9905], ["O", "8g", 0.0362, 0.2155, 0.7396], ["O", "8g", 0.0464, 0.184, 0.2231], ["O", "8g", 0.106, 0.3835, 0.0293], ["O", "8g", 0.2021, 0.7697, 0.0532], ["F", "2b", 0, 0, 0.5]], "relaxed_in": "r²SCAN", "starting_structure": "a calculated one from the Materials Project"}, "values": {"host_band_gap_eV": 6.32, "stable_charges": [2, 0], "further_charges_may_be_stable": true, "transition_levels": [{"charges": "+2/0", "above_valence_band_eV": 3.79, "below_conduction_band_eV": 2.54}]}, "ground_state": {"method": "r²SCAN", "program": "our DFT code", "energy_above_hull_meV_per_atom": 0, "magnetic_order_without_4f_moments": "none"}, "notes_on_the_results": {"notes": ["Charges from +2 to 0 were calculated, in a supercell of 90 atoms whose images lie 11.8 Å apart. There, at one mean-value k-point, away from Γ, VASP relaxed eight defect structures with PBEsol, and then, with r²SCAN, the best at each charge that the defect held. A relaxation stops, often at its first step in the second functional, once it is predicted to gain under 4 meV more in the first or 8 meV in the second, and that gain is counted. One that runs out of steps may have up to 50 meV left. The size correction (after Kumagai and Oba) uses a static permittivity of 10.3 to 16.3 by axis. Of three sites it is on the one that is lowest at a charge of +2, by 0.09 and 1.55 eV in PBEsol. Its other charges were started only there, and on another site its levels may differ. Of the four sites that O has, only three were calculated.", "VASP then ran HSE06 on three of the defect's structures and on the perfect cell, with the atoms held. Those are the states that were stable in r²SCAN or might become so, and the hybrid hasn't tested any other charge. The valence-band top is the perfect cell's highest level, moved by r²SCAN's step from its k-point to the true top, and the gap of 6.3 eV is HSE06's by our DFT code. The 4f electrons of Nd are held in the core, so any band edge, level or trapping that they would bring is left out.", "As the Fermi level rises through the gap, the defect's charge goes from +2 to 0. (+2/0) lies 3.79 eV above the valence-band top and 2.54 eV below the conduction-band bottom. It takes more than one electron at once (negative U), and there the charge +1 lies 0.60 eV higher. No negative state was found to be stable in the gap.", "Counting from the valence-band top, the study from r²SCAN's energies, in the same gap, has (+2/0) at 3.66 eV.", "At a charge of +2, one F atom nearby moves 2.7 Å, into the empty site, and then has 1 Si at 1.71 Å. At a charge of 0, its nearest Si (at first 1.62 Å away) moves about 0.2 Å inwards.", "No run was made at a negative charge, since the search stops where PBEsol shows no level of the defect's own for more electrons, so such a state isn't ruled out.", "The study in r²SCAN has these doubts, which the hybrid hasn't tested. With the Fermi level at the valence-band top, F on O's site and a distant vacancy of F together cost 0.7 eV less, so there this vacancy may turn into such a pair.", "HSE06 often makes so wide a gap too narrow, by a few tenths of an eV or, in the widest, by over 2 eV, so levels may lie further from one edge or both than is given, and one just inside the true gap may be missed."]}, "run_times": {"this_property": ["Our DFT code, r²SCAN single point (30 atoms, 24 k-points): 17 s on 4 vCPUs (AMD EPYC).", "Our DFT code, HSE06 single point with band energies (30 atoms, 24 k-points, bands at 1 k-point): 2.0 min on 16 vCPUs (AMD EPYC).", "Our DFT code, r²SCAN single point with band energies (30 atoms, 81 k-points, bands at 4 k-points): 13 s on 16 vCPUs (AMD EPYC).", "Our DFT code, r²SCAN DFPT Γ-point phonons, permittivity and Born charges with their ground state (30 atoms, 24 k-points): 16 min on 16 vCPUs (AMD EPYC).", "pydefect, finite-size charge corrections, 10 runs: 2 to 3 s each on 4 vCPUs (AMD EPYC), summing to 24 s.", "Its runs, timed or not, include those on the perfect crystal, and the semilocal search for the defect's structures."]}}